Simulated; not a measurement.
{"formula": "Zr4In", "space_group": "Imma", "property": "plasma frequency and Fermi velocity", "method": {"name": "r²SCAN", "program": "The DFT code and BoltzTraP2 26.3.1", "known_error": "In our tests on 28 metals, its plasma frequencies missed the measured ones by 13% in the median and were mostly too high, most of all in the magnets Fe and FeSn, at 1.7 and 2.6 times the measured."}, "notes": ["BoltzTraP2 interpolated the bands from 2800 irreducible k-points. The sums over the Fermi surface are at 300 K, without spin–orbit coupling. The plasma frequency is Drude's, unscreened. All electrons are taken to have one mean free path λ, which isn't calculated. Correlations that make electrons heavier are left out."], "structure": {"cell": {"a": 4.892, "b": 6.202, "c": 14.805}, "sites": [["Zr", "4a", 0, 0, 0], ["Zr", "4e", 0, 0.25, 0.3982], ["Zr", "8h", 0, 0.003, 0.1994], ["In", "4e", 0, 0.25, 0.6088]], "relaxed_in": "r²SCAN", "starting_structure": "a calculated one from the Alexandria database"}, "values": {"plasma_frequency_eV": 2.29, "rms_fermi_velocity_1e5_m_per_s": 1.96, "resistivity_times_mean_free_path_1e-16_ohm_m2": 20.5, "lowest_plasma_frequency_eV": 1.81, "highest_plasma_frequency_eV": 2.51, "resistivity_times_mean_free_path_along_best_axis_1e-16_ohm_m2": 17.6, "resistivity_times_mean_free_path_along_worst_axis_1e-16_ohm_m2": 29.3}, "ground_state": {"method": "r²SCAN", "program": "dft", "energy_above_hull_meV_per_atom": 112, "magnetic_order": "none"}, "notes_on_the_results": {"notes": ["The plasma frequency is 2.51 eV along a, 2.48 along b and 1.81 along c, with a root mean square of 2.29. On their own k-mesh, these sums have 1.17 states per eV and atom at the Fermi level.", "The resistivity times λ is 17.6 × 10⁻¹⁶ Ω m² along b, 17.9 along a and 29.3 along c, with a harmonic mean of 20.5."]}, "run_times": {"this_property": ["r²SCAN single point with band energies, 10 runs (10 atoms, 200 k-points): from 12 s (bands at 65 k-points) to 64 s (bands at 1,178 k-points) on 16 vCPUs, summing to 5.4 min.", "BoltzTraP2, band interpolation and Boltzmann transport, 5 runs (10 atoms, 9 bands): from 3 s (65 irreducible k-points) to 52 s (2,800 irreducible k-points) on 4 vCPUs (AMD EPYC), summing to 70 s.", "Together these used 91 vCPU-minutes."]}}